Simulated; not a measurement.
{"formula": "Ba2PuO3", "space_group": "Cmc2_1", "property": "effective masses", "method": {"name": "r²SCAN without spin–orbit coupling or phonons, as the bare bands' conductivity masses, averaged over each edge's carriers at 300 K", "program": "The DFT code and BoltzTraP2 26.3.1"}, "notes": ["A carrier's mass is the harmonic mean over directions.", "The distance to the next band is the least at one k-point, among the states within 0.1 eV of the edge.", "The masses are averaged over magnetic domains.", "The moments are held in their order, which a real crystal may have lost at 300 K. Another order, even of nearly the same energy, can halve or double a heavy mass.", "Values are capped at 50 mₑ. A heavier mass is only rough, and the interpolation's noise can make it far too light.", "In reality an actinide's 5f bands are much changed by spin–orbit coupling and by correlation, which are left out, so the figures for any edge that is made of them are only a rough guide.", "The remaining notes are on the crystal's structure and ground state.", "A partly filled 5f shell has several states in r²SCAN, and a calculation can end in one that is up to 0.1 eV per atom above the lowest, with another gap and another ranking of the magnetic orders.", "r²SCAN puts the filled 5f levels of plutonium too high and the empty ones too low, so the real gap may be much wider than r²SCAN's, as it was by 1.5 to 2 eV in our tests of three dioxides.", "With spin–orbit coupling a gap in r²SCAN is usually too narrow, so it needn't be nearer the real one than the gap without.", "r²SCAN can choose the wrong magnetic order, or give one to a crystal that really has none."], "caution": "Some of these results are doubtful; see the notes after them.", "values": {"electron_mass_mₑ": 2.9, "electron_masses_by_direction_mₑ": {"along c": 1.4, "along b": 6.1, "along a": 7.3}, "electron_density_of_states_mass_mₑ": 4.5, "effective_density_of_conduction_states_at_300_K_per_cm3": 2.4e+20, "distance_to_the_next_conduction_band_of_its_spin_eV": 0.16, "hole_mass_mₑ": 37, "hole_masses_by_direction_mₑ": {"along c": 16, "along a": "over 50", "along b": "over 50"}, "hole_density_of_states_mass_mₑ": 18, "effective_density_of_valence_states_at_300_K_per_cm3": 1.9e+21, "distance_to_the_next_valence_band_of_its_spin_eV": 0.0}, "structure": {"cell": {"a": 13.368, "b": 6.874, "c": 6.035}, "sites": [["Ba", "8b", 0.1571, 0.1852, 0], ["Pu", "4a", 0, 0.3032, 0.4912], ["O", "4a", 0, 0.3952, 0.1398], ["O", "8b", 0.1599, 0.195, 0.5453]], "relaxed_in": "r²SCAN", "starting_structure": "a calculated one from the Alexandria database"}, "ground_state": {"method": "r²SCAN", "program": "dft", "energy_above_hull_meV_per_atom": 61, "magnetic_order": "antiferromagnetic"}, "notes_on_the_results": {"notes": ["Holes: 16.3 mₑ along c, 66 along a and 230 along b, with a harmonic mean of 37.2. Their density-of-states mass, with all bands and valleys, is 17.9 mₑ. At the edge's own wavevector, the next band of its spin lies 0.05 eV lower. Among the states within 0.1 eV of the edge, that vertical distance falls to zero.", "HSE06 puts a band edge in another valley, so the masses may differ from these.", "The gap of these bands, 0.50 eV, is well under HSE06's, 1.01, so their edges may be other states than the real ones, or have other shapes.", "The magnetic cell is twice as large as the crystal's primitive cell. That folds the bands, so the next band can be the same one, brought from another wavevector.", "The remaining notes are on the crystal's structure and ground state.", "The ground state's moments on plutonium are the spins alone, without the orbital moments that spin–orbit coupling brings. The real moments on plutonium, and their order, may be quite different, or they may vanish."], "on_the_method": {"known_error": "We have no test on magnets or on bands as narrow as its holes', whose masses depend strongly on the functional, and whose real carriers often hop as small polarons."}}, "run_times": {"this_property": ["r²SCAN single point with band energies, 6 runs (24 atoms, 80 k-points, spin-polarised): from 2.3 min (bands at 1 k-point) to 20 min (bands at 320 k-points) on 16 vCPUs (Intel Xeon), summing to 67 min.", "BoltzTraP2, band interpolation and Boltzmann transport (24 atoms, 32 bands, 506 irreducible k-points): 8 s on 4 vCPUs (AMD EPYC).", "Together these used 18 vCPU-hours."]}}